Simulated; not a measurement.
{"formula": "RbLuP2S6", "space_group": "P-1", "property": "spin–orbit splittings at the band edges", "method": {"name": "r²SCAN with spin–orbit coupling", "program": "dft", "known_error": "In our tests on 11 semiconductors with no atom heavier than tellurium, r²SCAN's split-off energies were typically 5% under the measured ones (in Carrier and Wei, arXiv:cond-mat/0403409), while its gaps are usually too narrow, and its spin splittings have had only one test against measurement (Sakano et al., arXiv:1205.3005)."}, "notes": ["The bands, and so the gap, were made self-consistent with spin–orbit coupling, with no atom moved.", "The crystal has an inversion, which with time reversal keeps every level twofold, so no band's spins are split.", "Coordinates of k are in the reciprocal axes of the conventional cell.", "The remaining notes are on the crystal's structure and ground state.", "The gap in r²SCAN is typically 20 to 30% too narrow, by our tests."], "structure": {"cell": {"a": 7.093, "b": 7.267, "c": 9.647, "alpha": 94.51, "beta": 94.11, "gamma": 89.56}, "sites": [["Rb", "2i", 0.0038, 0.0854, 0.2482], ["Lu", "2i", 0.4489, 0.6125, 0.2746], ["P", "2i", 0.1586, 0.5152, 0.9847], ["P", "2i", 0.4511, 0.8888, 0.562], ["S", "2i", 0.1803, 0.4722, 0.7755], ["S", "2i", 0.2115, 0.7839, 0.4579], ["S", "2i", 0.2365, 0.769, 0.0678], ["S", "2i", 0.3074, 0.3313, 0.0955], ["S", "2i", 0.3501, 0.3156, 0.4589], ["S", "2i", 0.4378, 0.0153, 0.753]], "relaxed_in": "r²SCAN", "starting_structure": "a guess, made by putting other elements into another crystal's structure, and relaxing or resizing it with learned potentials"}, "values": {"r²SCAN_gap_without_the_coupling_eV": 2.98, "r²SCAN_gap_with_the_coupling_eV": 2.98, "valence_top_at": "zone-boundary point k = (0.5, 0.5, 0)", "conduction_bottom_at": "near k = (0.19, 0.4, −0.33)", "valence_spin_splitting_meV": 0, "valence_spin_splitting_coefficient_α_eV_Å": 0, "conduction_spin_splitting_meV": 0, "conduction_spin_splitting_coefficient_α_eV_Å": 0}, "ground_state": {"method": "r²SCAN", "program": "dft", "energy_above_hull_meV_per_atom": 0, "magnetic_order": "none"}, "notes_on_the_results": {"notes": ["Without the coupling, neither edge is a threefold level that lies clear of the other bands, so no split-off energy is given."]}, "run_times": {"this_property": ["r²SCAN+SOC single point with band energies (20 atoms, 24 k-points, with a search for the band edges over many further k-points): 16 s on 16 vCPUs (AMD EPYC)."]}}